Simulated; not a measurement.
{"formula": "Cs4RuO4", "space_group": "C2/m", "property": "relaxed structure and formation energy", "method": {"name": "r²SCAN+rVV10", "program": "dft"}, "notes": ["A learned potential took the relaxation's first steps, and DFT finished it. No distortion of lower symmetry was looked for, except any that an order of spins or orbitals brings, so the crystal may be unstable against one.", "The hull is built from a list of measured and predicted phases of these elements, in the same method. Most of those were relaxed by a learned potential and then loosely by DFT, which in a few left the potential's cell as it was.", "In our tests the cohesive energies of 22 transition metals missed by 0.4 eV per atom on average, and a compound carries its elements' errors in proportion.", "A label such as Cs1 counts that element's sites, in the structure's order.", "The formation energy is relative to bcc Cs, hcp Ru and O₂ molecules.", "Its gap is called direct or indirect in the zone of the magnetic cell, which is twice as large as the crystal's primitive cell and folds its bands.", "Without a U, the gap in r²SCAN+rVV10 of a compound with moments on an open d shell can be several times too narrow.", "The calculation leaves out spin–orbit coupling, which is strong on Ru, and can change or remove the moments, and with them the order and any gap.", "r²SCAN+rVV10 can choose the wrong magnetic order, or give one to a crystal that really has none."], "caution": "Some of these results are doubtful; see the notes after them.", "structure": {"cell": {"a": 10.26, "b": 6.649, "c": 6.573, "beta": 107.57}, "sites": [["Cs", "4i", 0.1888, 0, 0.5883], ["Cs", "4i", 0.3819, 0, 0.1579], ["Ru", "2a", 0, 0, 0], ["O", "8j", 0.1022, 0.2012, 0.184]], "relaxed_in": "r²SCAN+rVV10", "before_relaxation": {"source": "a calculated one, made by putting other elements into a structure from the Materials Project or the Crystallography Open Database and relaxing it with the learned potential PET-OMat", "space_group": "C2/m", "cell": {"a": 10.692, "b": 6.759, "c": 6.839, "beta": 109.35}, "sites": [["Cs", "4i", 0.1886, 0, 0.5762], ["Cs", "4i", 0.3799, 0, 0.1451], ["Ru", "2a", 0, 0, 0], ["O", "8j", 0.1036, 0.1997, 0.179]]}}, "values": {"formation_energy_eV_per_atom": -1.422, "energy_above_hull_meV_per_atom": 0, "cohesive_energy_eV_per_atom": 3.78, "band_gap_eV": 0.71, "gap_is_direct": false, "least_direct_gap_eV": 0.79, "density_g_per_cm3": 5.41, "volume_Å3_per_atom": 23.75, "magnetic_order": "antiferromagnetic", "kind_of_order_is_decided_in_this_method": false, "net_moment_μB_per_formula_unit": 0.0, "dimensions_of_bonding": 3, "is_polar": false, "nearest_neighbours_Å": {"Ru–O": 1.89, "Cs–O": 2.87}, "neighbours": {"Cs1": "4 O (2 at 2.87 and 2 at 2.97 Å) [CsO₄, all to one side, with angles of 56, 84, 97 and 139°; 2 more O at 3.95 Å]", "Cs2": "6 O (2 at 2.98, 2 at 3.04 and 2 at 3.22 Å)", "Ru": "4 O at 1.89 Å [RuO₄ square]", "O": "1 Ru at 1.89 Å and 5 Cs at 2.87 to 3.22 Å"}, "shortest_distances_of_other_pairs_Å": {"Cs–Cs": 3.64, "Cs–Ru": 3.74}, "lowest_mixture_of_other_formulas": [{"formula": "Cs3RuO3", "space_group": "Cmcm", "share_of_atoms": 0.467, "formation_energy_eV_per_atom": -1.373, "structure_is_from": "Alexandria"}, {"formula": "Cs7RuO6", "space_group": "Ibam", "share_of_atoms": 0.311, "formation_energy_eV_per_atom": -1.375, "structure_is_from": "Alexandria"}, {"formula": "Cs4RuO5", "space_group": "C2", "share_of_atoms": 0.222, "formation_energy_eV_per_atom": -1.509, "structure_is_by_analogy": true}], "energy_above_that_mixture_meV_per_atom": -19}, "notes_on_the_results": {"notes": ["The lowest orders that were compared lie within 1 meV per magnetic atom of each other, so in this method the crystal would order only below about 10 K, if at all, unless other pairs of spins couple more strongly.", "Another structure of this formula, one from OQMD in space group I4/m, lies 2 meV per atom below the crystal, which counts as a tie, and has nearly the same volume.", "The magnetic order is undecided, since the lowest states are too close to rank with confidence.", "The gap depends on the order: in r²SCAN+rVV10 and on the same k-points, another state, with a net moment of 2.0 μB per formula unit, has a gap that is 0.12 eV narrower."], "on_the_method": {"known_error": "On compounds with a large volume per atom in our tests, it missed measured formation enthalpies by 0.06 eV per atom and volumes by 1.7% on average. Its competing phases and elements may have used any of our builds. Put on one zero, their energies agreed within 0.13 meV per atom in nine of ten, but about one magnetic run in fifty ended in another state."}}, "run_times": {"relaxation_and_ground_state": ["The learned potential PET-MAD, first guess at the structure, which DFT may not use (9 atoms): 12 s on 4 vCPUs (AMD EPYC).", "r²SCAN+rVV10 single point, 4 runs (9 atoms): from 5 s (60 k-points, light settings) to 13 s (48 k-points, spin-polarised) on 4 vCPUs, summing to 37 s.", "r²SCAN+rVV10 single point, 9 runs (spin-polarised): from 5 s (18 atoms, 32 k-points, light settings) to 14 s (9 atoms, 180 k-points) on 16 vCPUs, summing to 73 s.", "r²SCAN+rVV10 relaxation (9 atoms, 84 k-points, spin-polarised, 5 steps): 14 s on 16 vCPUs (AMD EPYC).", "r²SCAN+rVV10 single point with band energies, 2 runs (18 atoms, 90 k-points, spin-polarised): 31 s (bands at 31 k-points) and 44 s (bands at 186 k-points) on 16 vCPUs (Intel Xeon).", "Together these used 46 vCPU-minutes."]}}